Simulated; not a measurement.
{"formula": "Cr(O2)F4", "space_group": "P-1", "property": "magnetocrystalline anisotropy and orbital moments", "method": {"name": "r²SCAN with spin–orbit coupling, in the projected form, by second variation, without the spins' canting", "program": "dft", "known_error": "Our tests hardly cover such a crystal, and so don't give its error. r²SCAN has no unique form for spins that can tilt. On 60 random magnets with small cells, in the DFT code but with older PAW data and coarser k-meshes, the spin–orbit part in its multicollinear form, which we trust less, differed from the projected form's by a median of 21%, and had the other sign for 6."}, "notes": ["None of the insulators with first-row d³ or high-spin d⁵ ions that we set against measurement had a measured anisotropy over 0.3 meV per magnetic atom. Where the calculated one was larger, PBE and r²SCAN have differed by as much as a factor of two or three.", "The anisotropy is for 0 K, and includes the dipolar energy. We haven't tested the orbital moments against measurements.", "An element's sites are numbered as they come in the structure.", "The remaining notes are on the crystal's structure and ground state.", "Without a U, the gap in r²SCAN+rVV10 of a compound with moments on an open d shell can be several times too narrow.", "r²SCAN+rVV10 can choose the wrong magnetic order, or give one to a crystal that really has none."], "caution": "Some of these results are doubtful; see the notes after them.", "structure": {"cell": {"a": 2.933, "b": 4.375, "c": 7.391, "alpha": 105.82, "beta": 92.81, "gamma": 91.88}, "sites": [["Cr", "1a", 0, 0, 0], ["O", "2i", 0.5069, 0.6381, 0.5035], ["F", "2i", -0.0191, 0.1361, 0.7988], ["F", "2i", 0.4838, 0.7272, 0.8997]], "relaxed_in": "r²SCAN+rVV10", "starting_structure": "a calculated one from the Alexandria database"}, "values": {"anisotropy_constant_MJ_per_m3": 0.59, "anisotropy_energy_meV_per_magnetic_atom": 0.34, "easy_axis": "[0.16 −0.57 1]", "hard_axis": "[1 −0.66 −0.23]", "direction_is_clear_of_the_known_error": null, "orbital_moments_μB": {"spins along [0.16 −0.57 1]": {"Cr": -0.054, "F1": 0.008}, "spins along [1 0.67 0.21]": {"Cr": -0.029, "F1": -0.002}}}, "ground_state": {"method": "r²SCAN+rVV10", "program": "dft", "energy_above_hull_meV_per_atom": 63, "magnetic_order": "antiferromagnetic"}, "notes_on_the_results": {"notes": ["In the calculated order, spins are opposed in all of the Cr–Cr pairs at 2.93 Å. The real crystal's pattern can be another.", "These values may be far off, even in sign, since it is an insulator whose Cr has 2 of one spin's d orbitals, and none of the other's, over 80% full.", "Spin–orbit coupling is added to the collinear state by second variation. In r²SCAN the spin moments within atomic spheres are Cr ±1.68, O ±0.54 μB. The magnetic atoms are taken to be those of Cr. Without spin–orbit coupling, and on a rough k-mesh, the gap is about 0.2 eV.", "The easiest direction comes out as [0.16 −0.57 1]. Spins along [1 0.67 0.21] cost 0.336 meV per magnetic atom more, and along [1 −0.66 −0.23], the hardest, 0.548. The barrier between the first two is K = 0.59 MJ/m³. In our tests on insulators semilocal functionals have missed by as much as this K, so which direction is easiest is in some doubt.", "In meV per magnetic atom, the energy along [1 0.67 0.21] less that along [0.16 −0.57 1] is made of +0.325 from spin–orbit coupling in second variation and +0.011 from the dipolar fields between the atoms (without a sample's shape). Half the change in each element's spin–orbit energy is Cr +0.205, O +0.006, F +0.111. That splits what two elements cause together equally between them, and would add up to the first part if second order were exact.", "Orbital moments are means over a site's atoms, projected on orthogonalised (Löwdin) atomic orbitals, in second variation, and positive where parallel to the atom's spin.", "The dipolar part is summed over the spin density of the run without spin–orbit coupling. It leaves out each atom's field on itself, taking an atom to be all the points that lie nearest to it.", "In its projected form, r²SCAN sees the spin density only along the direction that is being tested, so a tilt of the spins away from that direction has no exchange field. Symmetry lets the spins cant when they lie along some of these directions. The projected form leaves out the energy of that canting, which can exceed the whole anisotropy, and reverse its sign. Second variation in the multicollinear form, which includes canting but can also give an ion a false anisotropy, above all one of spin ½, would make the whole energy along [1 0.67 0.21] less that along [0.16 −0.57 1] +0.205 meV per magnetic atom, in place of +0.336.", "The finest k-mesh has 720 points, with a smearing of 0.05 eV. The directions are compared by their free energies at that smearing. The PAW data and the cutoff, of 627 eV, are the defaults of the DFT code.", "The remaining notes are on the crystal's structure and ground state.", "The crystal's relaxation moved far from the starting structure.", "Another structure of this formula, one from Alexandria in space group P-1 too but with its atoms arranged differently, lies 5 meV per atom below the crystal."]}, "run_times": {"this_property": ["r²SCAN single point (14 atoms, 90 k-points, spin-polarised): 36 s on 4 vCPUs (Intel Xeon).", "NumPy and SciPy, dipolar sum over the spin density: 8 s on 4 vCPUs (Intel Xeon).", "r²SCAN single point with force-theorem magnetic anisotropy, continued from the converged state, 2 runs (14 atoms, 90 k-points, 720-point k-mesh for the non-self-consistent bands, spin-polarised): 6.5 to 7.8 min each on 4 vCPUs (Intel Xeon).", "Together these used 60 vCPU-minutes."]}}